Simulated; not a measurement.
{"formula": "RbDyO2", "space_group": "R-3m", "property": "point defect", "of": {"defect": "Rb vacancy"}, "method": {"name": "HSE06 supercell at one k-point, with the atoms held where r²SCAN left them after a search in PBEsol, and corrected for its size", "program": "VASP 6.6.1, with our DFT code for the band gap and the permittivities, and pydefect 0.10.1 for the correction", "known_error": "This sort of defect wasn't checked systematically, but donors' levels deeper than 0.1 eV were 0.3 eV from measured ones on average, and anion vacancies' 0.5 eV; it binds localised holes less deeply than our study in r²SCAN, by up to 2 eV in the widest gaps."}, "notes": ["Charges from +1 to −1 were calculated, in a supercell of 48 atoms whose images lie 9.7 Å apart. There, at one mean-value k-point, away from Γ, VASP relaxed six defect structures with PBEsol, and then, with r²SCAN, the best at each charge that the defect held. A relaxation stops, often at its first step in the second functional, once it is predicted to gain under 4 meV more in the first or 8 meV in the second, and that gain is counted. One that runs out of steps may have up to 50 meV left. The size correction (after Kumagai and Oba) uses a static permittivity of 10.0 to 17.0 by axis.", "The remaining notes are on the crystal's structure and ground state.", "Dy is calculated as trivalent, with its 4f electrons held in the core, so their moment and levels are left out. Its PAW file is pslibrary's, regenerated with an added f projector that was set by agreement with VASP.", "The gap in r²SCAN is usually too narrow, but the 4f levels that are left out, above all Pr's and Tb's, can really lie inside a wide gap, and make the real one narrower still."], "caution": "Some of these results are doubtful; see the notes after them.", "structure": {"cell": {"a": 3.478, "c": 19.527}, "sites": [["Rb", "3a", 0, 0, 0], ["Dy", "3b", 0, 0, 0.5], ["O", "6c", 0, 0, 0.2253]], "relaxed_in": "r²SCAN", "starting_structure": "a measured one from the Crystallography Open Database"}, "values": {"host_band_gap_eV": 5.08, "stable_charges": [0, -1], "further_charges_may_be_stable": true, "transition_levels": [{"charges": "0/-1", "above_valence_band_eV": null, "below_conduction_band_eV": null}]}, "ground_state": {"method": "r²SCAN", "program": "our DFT code", "energy_above_hull_meV_per_atom": 0, "magnetic_order_without_4f_moments": "none"}, "notes_on_the_results": {"notes": ["VASP then ran HSE06 on two of the defect's structures and on the perfect cell, with the atoms held. Those are the states that were stable in r²SCAN or might become so, and the hybrid hasn't tested any other charge. The valence-band top is the perfect cell's highest level, moved by r²SCAN's step from its k-point to the true top, and the gap of 5.1 eV is HSE06's by our DFT code. The 4f electrons of Dy are held in the core, so any band edge, level or trapping that they would bring is left out.", "As the Fermi level rises through the gap, the defect's charge goes from 0 to −1. (0/−1) isn't settled: at a charge of 0, the study in r²SCAN, with self-interaction taken out, traps its hole, and the hybrid binds it less than that study does, and by under 0.6 eV if at all, on a structure from that study. It isn't known whether the defect can turn positive.", "Counting from the valence-band top, the study from r²SCAN's energies, in the same gap, has (0/−1) at 0.85 eV. That study's energy at a charge of 0 isn't plain r²SCAN's, whose self-interaction tends to spread a carrier. The trapped hole's energy is taken from its orbital, as calculated in the same structure without that carrier.", "At a charge of −1, its 6 nearest O (at first 2.91 Å away) move about 0.05 Å outwards, and its 6 nearest Rb (at first 3.48 Å away) move about 0.15 Å inwards.", "With self-interaction taken out, the study in r²SCAN traps a hole 0.85 eV from the valence-band top, at a charge of 0. Methods can differ by half an eV or more on such a carrier, even on one structure.", "These further numbers aren't settled. A state at a charge of 0 isn't counted, since a carrier is bound less than in r²SCAN with its self-interaction taken out. If it is counted, then by HSE06's own states, at 0 and −1, (0/−1) lies 0.47 eV above the valence-band top.", "No starting structure put a second hole into the first one's distortion, so a state with two may lie lower than any here, which would deepen its level or add one.", "HSE06 often makes so wide a gap too narrow, by a few tenths of an eV or, in the widest, by over 2 eV, so levels may lie further from one edge or both than is given, and one just inside the true gap may be missed.", "Another form of this crystal is 2 meV per atom lower, so this one may be unstable to a distortion that this supercell can't hold."]}, "run_times": {"this_property": ["Our DFT code, r²SCAN single point (4 atoms, 196 k-points): 5 s on 4 vCPUs (AMD EPYC).", "Our DFT code, HSE06 single point with band energies (4 atoms, 81 k-points, bands at 2 k-points): 19 s on 16 vCPUs (AMD EPYC).", "Our DFT code, r²SCAN single point with band energies (4 atoms, 432 k-points, bands at 4 k-points): 7 s on 4 vCPUs (AMD EPYC).", "Our DFT code, r²SCAN DFPT Γ-point phonons, permittivity and Born charges with their ground state (4 atoms, 196 k-points, 256-point k-mesh for the field's response in a reduced basis, 672-point k-mesh for the sum of the electric susceptibility): 99 s on 4 vCPUs (Intel Xeon 6975P-C).", "pydefect, finite-size charge corrections, 9 runs: 2 to 4 s each on 4 vCPUs, summing to 27 s.", "Its runs, timed or not, include those on the perfect crystal, and the semilocal search for the defect's structures."]}}